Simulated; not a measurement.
{"step": "SiHF2* → SiF2* + H*", "face": "Rh(211)", "about": "Part of a network of reactions for the thermal atomic layer deposition of Rh on itself. The slab was cut from the crystal at rev-vdW-DF2's lattice (a = 3.811 Å), and is 8.4 Å thick, with its lowest 50% of atoms held. It has (111) terraces three atoms wide, between (100) steps. In rev-vdW-DF2's tests of this slab with Cl, CO and an adatom, a finer k-mesh than the energies' moved an energy of adsorption by up to 0.02 eV (1.3%), a wider cell (where the site was the same) by 0.006 eV (0.4%), and more held layers by 0.03 eV (1.7%), where the percentages are of those energies' mean size. The clean slab has no moment in rev-vdW-DF2, but r²SCAN+rVV10 has a magnetic state that is 2 meV an atom lower, which isn't used.", "method": "Plane-wave PAW DFT in our DFT code. rev-vdW-DF2 made the structures and vibrations, from starts that learned potentials proposed, and r²SCAN+rVV10, optB88-vdW and RPBE are single points on those structures. optB88-vdW is close kin to rev-vdW-DF2, so their agreement shows little, and RPBE has no dispersion, so it binds large fragments too weakly. A star marks what is adsorbed. Each fragment is alone in its cell on a clean face, where a film that grows is crowded and rough. Energies are electronic, with no zero-point energy unless they say so. The slab is Rh72, with its lowest 36 atoms held, in a cell of 1.07 nm² by 25 Å, with a dipole correction. Its k-mesh is 2×2 shifted for structures and 3×3 for energies, which are extrapolated from a Gaussian smearing of 0.2 eV. Each energy had a search for lower electronic states. rev-vdW-DF2's also tested for a magnet, and the other methods have spin only where it found one. Wavenumbers are with the slab held still, so by the reduced mass the stretch of a bond to one of its atoms is too low, by up to about half where that atom is much the lighter. Reactants and products are each at their lowest found, and apart, from runs that aren't among those timed here. Atoms count as bonded within 1.22 times the sum of their covalent radii plus 0.1 Å, and hollows of different stacking aren't told apart.", "search": "The learned potential PET-MAD began 18 scans and 40 guesses with the bonds half made, and refined the lowest, which it also tried at 24 other places. Another learned potential climbed from 32 copies of the lowest tops. DFT tried 2 of the lowest paths, and a lower one may exist. Moves between sites and conformers are taken to be faster than the step. One calculator jumped between all these structures, which is the likely cause of any warning on its trajectory's energy.", "known_errors": ["Against 15 barriers of small molecules on Ru, Rh, Ir and NiAl, derived from measurements (three are those of functionals that match molecular beams, one of them RPBE), the mean absolute error was 0.41 eV (46% of the mean size) in rev-vdW-DF2, 0.50 (55%) in r²SCAN+rVV10, 0.35 (39%) in optB88-vdW and 0.16 (18%) in RPBE. On average rev-vdW-DF2 put the 7 from the gas 0.56 eV (77%) too low, the 5 splittings on the surface 0.29 eV (31%) too low and the 3 recombinations 0.28 eV (22%) too high. In rev-vdW-DF2, 29 differences between them of over 0.2 eV (0.87 on average) were 58% off, and 86% had the right sign. So rev-vdW-DF2 missed our pass mark (0.2 eV and 25%, with differences under 50% off and 85% right in sign). RPBE met it. Trends between faces are barely tested. No measured case had a halogen, a precursor or a large ligand, or was on Mo or a silicide.", "A random 162 steps were searched again on PET-MAD alone, about three times as hard and from another seed. In rev-vdW-DF2 its top was over 0.1 eV lower (about 14% of a typical barrier) in 24, and that much higher in 11. Only 10 of the lower ones were converged saddles that lead to the products, and those were at most 0.5 eV lower.", "As a test of the program alone, VASP made r²SCAN+rVV10 single points on the same structures for 1099 steps of smaller fragments without spin. Its barriers differed from our DFT code's by a mean 0.004 eV (0.6% of their mean size), and by at most 0.03."], "outcome": "The top is a saddle that was converged on DFT's forces, with a negative curvature along its mode. DFT relaxations from its two sides gave the structures before and after it. Those could stop at 0.05 eV/Å, so either may be a shelf and no true minimum. The saddle's mode hardly changes the reacting Si–H distance, so it's mainly another motion, such as a turn, a slide or an approach to the slab.", "top_above_the_reactants_eV": {"rev-vdW-DF2": 0.03, "r²SCAN+rVV10": 0.03, "optB88-vdW": 0.03, "RPBE": 0.01, "range": "0.02 eV, of values near zero (0.00 eV without RPBE)"}, "reaction_energy_eV": {"rev-vdW-DF2": -1.21, "r²SCAN+rVV10": -1.35, "optB88-vdW": -1.06, "RPBE": -1.05, "range": "0.30 eV, 26% of their mean size (0.29 eV without RPBE)", "signs": "agree"}, "rates": {"about": "By transition-state theory, at kT/h over the highest in free energy of the top and the two sides, with no tunnelling, diffusion or count of equivalent paths. Where two fragments meet, a constant is per site, and is to be multiplied by both coverages. The adsorbate's atoms vibrate harmonically on a rigid slab, with imaginary modes and those under 50 cm⁻¹ raised to that, which understates the entropy of what is loosely bound.", "°C": [200, 300, 400], "forward": {"rev-vdW-DF2_zero_point_change_to_the_top_eV": -0.01, "rev-vdW-DF2_prefactor_over_the_top_at_300_°C_per_s": "1.4e+12", "log10_rate_constant_per_s": {"rev-vdW-DF2": [12.0, 12.0, 12.0], "r²SCAN+rVV10": [11.9, 11.9, 12.0], "optB88-vdW": [11.9, 12.0, 12.0], "RPBE": [12.1, 12.1, 12.1], "range": [0.2, 0.2, 0.1], "range_without_RPBE": [0.1, 0.1, 0.0]}}, "backward": {"rev-vdW-DF2_zero_point_change_to_the_top_eV": 0.06, "rev-vdW-DF2_prefactor_over_the_top_at_300_°C_per_s": "1.6e+12", "log10_rate_constant_per_s": {"rev-vdW-DF2": [-1.5, 0.8, 2.5], "r²SCAN+rVV10": [-3.1, -0.5, 1.4], "optB88-vdW": [0.0, 2.1, 3.6], "RPBE": [0.3, 2.3, 3.8], "range": [3.4, 2.8, 2.4], "range_without_RPBE": [3.1, 2.6, 2.2]}}}, "in_rev-vdW-DF2": {"apart": {"SiHF2*": "Si to 1 Rh", "SiF2*": "Si to 4 Rh", "H*": "H to 2 Rh"}, "along_the_path": {"before": {"eV_against_the_top_on_the_structures_mesh": 0.0, "parting_Si2–H3_Å": 1.5, "bonded": "Si to 1 Rh"}, "top": {"eV_against_the_top_on_the_structures_mesh": 0.0, "parting_Si2–H3_Å": 1.51, "bonded": "Si to 1 Rh"}, "after": {"eV_against_the_top_on_the_structures_mesh": -0.98, "parting_Si2–H3_Å": 2.93, "bonded": "Si to 3 Rh; H to 2 Rh"}}, "at_the_top": {"bonds_to_the_slab_Å": {"Si2–Rh(s)": [2.3]}, "own_bonds_Å": {"F1–Si2": 1.62, "Si2–H3": 1.51, "Si2–F4": 1.62}, "bader_charge_e": 0.23, "bader_charges_e": {"F1": -0.86, "Si2": 2.59, "H3": -0.64, "F4": -0.87}, "work_function_eV": {"clean": 5.15, "with_it": 5.5}, "d_band_centre_of_the_bonded_atoms_when_clean_eV": -1.87, "largest_move_of_a_slab_atom_Å": 0.08, "wavenumbers_cm-1": "28i 22 43 150 166 282 322 752 757 772 822 2039", "structure_Å": "F1 0.00 0.00 2.34; Si2 1.11 -0.92 1.60; H3 2.37 -0.71 2.39; F4 0.65 -2.43 1.97; Rh(s) 1.30 -0.47 -0.65"}}, "run_times": ["a search for a fragment's poses with the learned potential PET-MAD (76 atoms): 638 s on 16 vCPUs (Intel Xeon).", "a search for a step's saddles with the learned potential PET-MAD (76 atoms): 1,469 s on 16 vCPUs (Intel Xeon).", "rev-vdW-DF2 search for a saddle and its ends in our DFT code, with the learned potential PET-MAD choosing the steps, 2 runs (76 atoms): 388 to 1,666 s each on 16 vCPUs (Intel Xeon).", "rev-vdW-DF2 relaxation of a slab in our DFT code (72 atoms): 34 s on 16 vCPUs (AMD EPYC).", "rev-vdW-DF2 single point on a slab in our DFT code, with a search for lower electronic states, 3 runs (72 to 76 atoms): 25 to 490 s each on 16 vCPUs (AMD EPYC, Intel Xeon).", "r²SCAN+rVV10 single point on a slab in our DFT code, with a search for lower electronic states, 2 runs (72 to 76 atoms): 122 to 318 s each on 16 vCPUs (AMD EPYC, Intel Xeon).", "optB88-vdW single point on a slab in our DFT code, with a search for lower electronic states, 2 runs (72 to 76 atoms): 38 to 57 s each on 16 vCPUs (AMD EPYC).", "RPBE single point on a slab in our DFT code, with a search for lower electronic states, 2 runs (72 to 76 atoms): 29 to 47 s each on 16 vCPUs (AMD EPYC).", "searches for saddles and their ends with a learned potential, and not DFT (76 atoms): 17 s on one shared H100.", "rev-vdW-DF2 force constants of an adsorbate by finite differences in our DFT code (76 atoms): 427 s on 16 vCPUs (AMD EPYC)."]}